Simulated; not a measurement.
{"formula": "Zr3VZn8", "space_group": "R3m", "property": "magnetocrystalline anisotropy and orbital moments", "method": {"name": "r²SCAN with spin–orbit coupling, in the projected form, by second variation, summed by tetrahedra", "program": "dft", "known_error": "On 20 ferromagnetic metals in our tests, given their measured structures and orders, it had the measured easy direction for 16 and the anisotropy constant within a factor of two for 10, but another order can reverse its sign. r²SCAN has no unique form for spins that can tilt. On 60 random magnets with small cells, in the DFT code but with smearing, older PAW data and coarser k-meshes, the spin–orbit part in its multicollinear form, which we trust less, differed from the projected form's by a median of 21%, and had the other sign for 6. In the projected form, second variation came within 10% of self-consistent runs for 56 of the 58 of those that had both."}, "notes": ["The anisotropy is for 0 K, and includes the dipolar energy. We haven't tested the orbital moments against measurements.", "An element's sites are numbered as they come in the structure.", "The remaining notes are on the crystal's structure and ground state.", "r²SCAN can give a metal moments that are too large, or that the real one lacks, and can choose the wrong order."], "caution": "Some of these results are doubtful; see the notes after them.", "values": {"anisotropy_constant_MJ_per_m3": -0.0026, "anisotropy_energy_meV_per_magnetic_atom": -0.0031, "easy_plane_at_right_angles_to": "c", "direction_is_clear_of_the_k_point_error": false, "spin_magnetisation_T": 0.07, "orbital_moments_μB": {"spins along c": {"Zr1": -0.004, "Zr2": -0.023, "Zr3": -0.028, "V": -0.038}, "spins along a": {"Zr1": 0.001, "Zr2": -0.017, "Zr3": -0.016, "V": -0.04}}}, "structure": {"cell": {"a": 5.123, "c": 25.245}, "sites": [["Zr", "3a", 0, 0, 0], ["Zr", "3a", 0, 0, 0.1274], ["Zr", "3a", 0, 0, 0.5059], ["V", "3a", 0, 0, 0.6286], ["Zn", "3a", 0, 0, 0.3152], ["Zn", "3a", 0, 0, 0.8151], ["Zn", "9b", 0.1671, 0.8329, 0.3978], ["Zn", "9b", 0.1669, 0.8331, 0.8988]], "relaxed_in": "r²SCAN", "starting_structure": "a calculated one, made by putting other elements into a structure from the Materials Project or the Crystallography Open Database and relaxing it with the learned potential PET-OMat"}, "ground_state": {"method": "r²SCAN", "program": "dft", "energy_above_hull_meV_per_atom": null, "magnetic_order": "ferrimagnetic"}, "notes_on_the_results": {"notes": ["Spin–orbit coupling is added to the collinear state by second variation. In r²SCAN the spin moments within atomic spheres are Zr1 0.06, Zr2 −0.50, Zr3 −0.52, V 2.55, Zn1 −0.04 μB. The magnetic atoms are taken to be those of V.", "The spins come out lying in the plane at right angles to c. Along c they cost 0.0031 meV per magnetic atom more, so K = −0.0026 MJ/m³, to within about 0.0064 from the k-points and how they are summed. K is too near its error, so which direction is easier isn't settled.", "In meV per magnetic atom, the energy along a less that along c is made of +0.0335 from spin–orbit coupling in second variation with smearing, +0.0022 from removing the smearing and −0.0389 from the dipolar fields between the atoms (without a sample's shape). Half the change in each element's spin–orbit energy is Zr +0.0422, V −0.0067, Zn −0.0021. That splits what two elements cause together equally between them, and would add up to the first part if second order were exact.", "Orbital moments are means over a site's atoms, projected on orthogonalised (Löwdin) atomic orbitals, in second variation, and positive where parallel to the atom's spin.", "The anisotropy field 2|K|/M would be 0.090 T, but no field, magnetic hardness or energy product is given as a value, since K's sign isn't settled.", "The dipolar part is summed over the spin density of the run without spin–orbit coupling. It leaves out each atom's field on itself, taking an atom to be all the points that lie nearest to it. With touching spheres as the atoms, it would be −0.0396 meV per magnetic atom, in place of −0.0389.", "In its projected form, r²SCAN sees the spin density only along the direction that is being tested, so a tilt of the spins away from that direction has no exchange field.", "The finest k-mesh has 2,048 points. The directions' energies are summed on it by tetrahedra, which have no smearing but converge more slowly with the k-mesh. The density, the spin and orbital moments and the elements' shares have a Gaussian smearing of 0.1 eV. The PAW data and the cutoff, of 429 eV, are the defaults of the DFT code.", "The remaining notes are on the crystal's structure and ground state.", "The energy above the hull isn't given."]}, "run_times": {"this_property": ["r²SCAN single point (12 atoms, 256 k-points, spin-polarised): 42 s on 4 vCPUs (Intel Xeon).", "NumPy and SciPy, dipolar sum over the spin density: 7 s on 4 vCPUs (Intel Xeon).", "r²SCAN single point with force-theorem magnetic anisotropy, continued from the converged state (12 atoms, 256 k-points, 2,048-point k-mesh for the non-self-consistent bands, spin-polarised): 3.8 min on 4 vCPUs (Intel Xeon).", "Together these used 18 vCPU-minutes."]}}